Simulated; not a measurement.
{"formula": "Cu2MgCr4S8", "space_group": "R-3m", "property": "band gap and magnetic moments under pressure", "method": {"name": "r²SCAN, from cells of slightly less and more volume with the shape and atoms relaxed, at 0 K", "program": "dft", "known_error": "In our tests of r²SCAN on nine mostly stiff crystals without moments, the gap's dE/d ln V was on average 1.0 eV from the measured one and its dE/dP 7 meV per GPa, though a soft crystal's error per GPa can be many times that, and those tests say nothing of a magnet's slopes."}, "notes": ["The remaining notes are on the crystal's structure and ground state.", "r²SCAN can choose the wrong magnetic order, or give one to a crystal that really has none."], "caution": "Some of these results are doubtful; see the notes after them.", "values": {"gap_slope_with_pressure_meV_per_GPa": 19.0, "gap_slope_with_log_volume_eV": -1.84, "least_direct_gap_slope_with_log_volume_eV": null, "log_moment_slope_with_log_volume": 0.45, "hydrostatic_bulk_modulus_GPa": 96.6}, "structure": {"cell": {"a": 6.999, "c": 17.822}, "sites": [["Cu", "6c", 0, 0, 0.1406], ["Mg", "3a", 0, 0, 0], ["Cr", "3b", 0, 0, 0.5], ["Cr", "9e", 0.5, 0, 0], ["S", "6c", 0, 0, 0.2635], ["S", "18h", 0.1576, 0.8424, 0.5852]], "relaxed_in": "r²SCAN", "starting_structure": "a calculated one from the Materials Project"}, "ground_state": {"method": "r²SCAN", "program": "dft", "energy_above_hull_meV_per_atom": 20, "band_gap_eV": 0.49, "magnetic_order": "ferromagnetic"}, "notes_on_the_results": {"notes": ["With 2% less and more volume (steps of 0.02 in ln V), and the shape and atoms relaxed, in the same magnetic order, the pressure changes by +2.02 and −1.84 GPa, which is a bulk modulus of 96.6 GPa. Each 1% of volume changes a by 0.37% and c by 0.27%.", "The r²SCAN gap changes by +36 meV when squeezed and by −37 meV when stretched, so dE/d ln V is −1.84 eV and dE/dP is 19.0 meV per GPa.", "The least direct gap changes by −69 meV when squeezed and by −25 meV when stretched. Those make no single slope. The squeezed side alone gives a dE/d ln V of 3.45 eV and the stretched side −1.23, and neither counts as a result.", "The integral of the spin density's size, which is 0.91 μB per atom, changes by −0.88% when squeezed and by +0.91% when stretched, so d ln m/d ln V is 0.45. The net moment doesn't change.", "The remaining notes are on the crystal's structure and ground state.", "Learned potentials relaxed some other structures of this formula and put them higher, and DFT didn't calculate them, so one may still be lower.", "Without a U, the gap in r²SCAN of a compound with moments on an open d shell can be several times too narrow."]}, "run_times": {"this_property": ["r²SCAN relaxation in a fixed cell, 5 runs (15 atoms, 196 k-points, spin-polarised): from 13 s (1 step) to 20 s (2 steps) on 16 vCPUs, summing to 78 s.", "r²SCAN single point with band energies, 3 runs (15 atoms, 196 k-points, spin-polarised): from 10 s (bands at 15 k-points) to 13 s (bands at 28 k-points) on 16 vCPUs (AMD EPYC), summing to 36 s.", "Together these used 30 vCPU-minutes."]}}